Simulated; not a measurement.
{"formula": "CsSbS2", "space_group": "P2_1/c", "property": "an insulator's gap by GW with its levels iterated, and r²SCAN's screening held", "method": {"name": "evGW₀, starting from the crystal as relaxed in r²SCAN+rVV10", "program": "VASP 6.6.1; our DFT code", "as_run": ["evGW₀, by VASP on top of our DFT code's G₀W₀, on the structure that r²SCAN+rVV10 relaxed in our DFT code, without spin–orbit coupling or phonons. The levels in G are iterated, while the orbitals and the screening stay r²SCAN's."], "by_quantity": ["band gap, least direct gap: evGW₀"], "in_general": "The quasiparticle levels are put back into the Green's function until they reproduce themselves, while the orbitals and the screening stay r²SCAN's. That suits s and p semiconductors, and fails where r²SCAN's bands are poor. Spin–orbit coupling and phonons are left out. On nine simple solids it missed measured gaps, with phonons' effect removed, by 0.1 eV on average and 0.4 at worst. Our DFT code calculates the first step and VASP the further cycles. Our own scripts extrapolate the first step in plane waves and k-points, add the cycles' change, and interpolate onto denser bands."}, "notes": ["evGW₀, by VASP on top of our DFT code's G₀W₀, on the structure that r²SCAN+rVV10 relaxed in our DFT code, without spin–orbit coupling or phonons. The levels in G are iterated, while the orbitals and the screening stay r²SCAN's."], "structure": {"cell": {"a": 7.539, "b": 9.802, "c": 7.121, "beta": 102.32}, "sites": [["Cs", "4e", 0.1564, 0.0688, 0.2896], ["Sb", "4e", 0.4059, 0.6675, 0.3617], ["S", "4e", 0.1849, 0.7452, 0.547], ["S", "4e", 0.3174, 0.0655, 0.8019]], "relaxed_in": "r²SCAN+rVV10", "starting_structure": "a measured one from the Crystallography Open Database"}, "values": {"band_gap_by_evGW₀_in_eV": 3.31, "least_direct_gap_by_evGW₀_in_eV": 3.46}, "notes_on_the_results": {"notes": ["Band gap by evGW₀: 3.31 eV, indirect, from a point near k = (0.05, 0, 0.34) to the zone-boundary point k = (0.5, 0, 0). The least direct gap is 3.46 eV, at a point near k = (0.5, 0.33, 0). Here k is in the reciprocal axes of the conventional cell.", "Between the two edge states r²SCAN gives a gap of 2.19 eV, one step of GW from it gives 3.13 and evGW₀ gives 3.31.", "One step keeps only the share Z of the correction, 0.76 at the top and 0.79 at the bottom, and iterating the levels restores part of the rest.", "Convergence: the first step is our DFT code's, extrapolated in its k-mesh and basis, with a remainder that is fitted to higher cutoffs in small cells. What the cycles add to it is VASP's, on 4 k-points with the screening cut off at 100 eV. The numerical error is about ±0.08 eV, its largest part from the first step's extrapolations.", "Spin–orbit coupling narrows r²SCAN's gap by 0.03 eV, which isn't included."], "on_the_method": {"caveats": ["The numerical error is about ±0.08 eV, its largest part from the first step's extrapolations."], "uncertainty_of_the_calculation": {"band gap": "0.08 eV"}}}, "run_times": {"this_calculation": ["Our DFT code, G₀W₀@r²SCAN quasiparticle energies with their ground state, 3 runs (16 atoms): from 39 s (2×2×2 k-mesh, 1,239 bands, 100 eV screening cutoff) to 98 s (16 k-points, 1,239 bands, 100 eV screening cutoff) on 16 vCPUs (Intel Xeon), summing to 3.8 min.", "Our DFT code, G₀W₀@r²SCAN quasiparticle energies with their ground state, 2 runs (16 atoms, 2 k-points): 28 s (1,239 bands, 100 eV screening cutoff) and 99 s (1,340 bands, 105 eV screening cutoff) on 4 vCPUs (Intel Xeon).", "Our DFT code, G₀W₀@r²SCAN quasiparticle energies with their ground state (16 atoms, 2 k-points, 4,978 bands, 260 eV screening cutoff): 4.7 min on 60 vCPUs (AMD EPYC).", "Our DFT code, r²SCAN+rVV10 single point with band energies (16 atoms, 20 k-points, bands at 2 k-points): 10 s on 4 vCPUs (Intel Xeon).", "Our DFT code, r²SCAN single point (16 atoms, 20 k-points): 7 s on 4 vCPUs (AMD EPYC).", "Our DFT code, r²SCAN single point (16 atoms, 90 k-points): 12 s on 16 vCPUs (Intel Xeon).", "Our DFT code, r²SCAN single point with band energies, 2 runs (16 atoms, 20 k-points): 7 s (bands at 61 k-points) and 12 s (bands at 66 k-points) on 16 vCPUs.", "Our DFT code, r²SCAN single point with band energies, 2 runs (16 atoms, 20 k-points): 7 s (bands at 4 k-points) and 11 s (bands at 15 k-points) on 4 vCPUs (AMD EPYC).", "Our DFT code, r²SCAN+SOC single point with band energies (16 atoms, 20 k-points, with a search for the band edges over many further k-points): 33 s on 16 vCPUs (Intel Xeon)."]}}